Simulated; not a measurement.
{"formula": "C24H48N2O2", "space_group": "P-1", "property": "orbital make-up of the electronic states", "method": {"name": "r²SCAN+rVV10, with Löwdin's projections of the states", "program": "our DFT code", "known_error": "In our tests on 61 crystals, our DFT code and VASP agreed within 0.05 eV on a centre and 1 point on a share nine times in ten, but another choice of orbitals often changes a share by 10 to 60% of itself, and typically moves a centre by 0.1 eV, or by 0.3 for an early metal's d and 0.7 for a metal's p."}, "notes": ["Our DFT code projects the states on free atoms' orbitals, made orthogonal by Löwdin's method, and our own script averages over energy, so counts and shares are approximate.", "A shell's centre is the mean energy of the middle 80% of its filled states, over all its element's atoms, and its marks are the means around their 10% and 90% points. Its count includes its share of the bonds, so a formally empty shell has one too.", "What a shell has below the lowest energy that is counted, as in the 2s bands of N, O and F, is left out, so its count can be short.", "Energies are from the valence-band top, and states are counted down to −12 eV. A shell may have gaps between its marks, so its centre is a mean and needn't be a level. Weight in a distant band can pull a mark far out, and the centre too.", "The shares of the highest filled and the lowest empty state are means over any states that are degenerate with them. Those within 0.3 eV can differ, since a flatter band nearby can outweigh that state.", "The rest of the states lies in shells that aren't named, such as most elements' outer s, or in no orbital, as between the atoms.", "The remaining notes are on the crystal's structure and ground state.", "In a crystal of molecules, the gap in r²SCAN+rVV10 was typically 35 to 45% narrower than by G₀W₀ in our tests."], "values": {"filled_shells": {"C 2p": {"electrons_per_atom": 3.0, "centre_eV": -4.88, "lower_mark_eV": -8.9, "upper_mark_eV": -2.4}, "H 1s": {"electrons_per_atom": 0.7, "centre_eV": -5.21, "lower_mark_eV": -10.0, "upper_mark_eV": -2.4}, "O 2p": {"electrons_per_atom": 4.5, "centre_eV": -3.89, "lower_mark_eV": -7.3, "upper_mark_eV": 0.0}, "N 2p": {"electrons_per_atom": 3.8, "centre_eV": -4.49, "lower_mark_eV": -9.2, "upper_mark_eV": -0.6}}, "shares_within_0.3_eV_of_the_valence_band_top_percent": {"O 2p": 92, "N 2p": 4, "C 2p": 2, "H 1s": 1, "the rest": 1}, "shares_within_0.3_eV_of_the_conduction_band_bottom_percent": {"O 2p": 32, "H 1s": 28, "C 2p": 10, "N 2p": 1, "the rest": 29}, "shares_of_the_highest_filled_state_percent": {"O 2p": 92, "N 2p": 4, "C 2p": 2, "H 1s": 1, "the rest": 1}, "shares_of_the_lowest_empty_state_percent": {"H 1s": 36, "O 2p": 19, "C 2p": 12, "N 2p": 1, "the rest": 32}}, "structure": {"cell": {"a": 5.094, "b": 10.122, "c": 11.069, "alpha": 84.75, "beta": 79.75, "gamma": 80.05}, "sites": [["C", "2i", 0.0159, 0.4105, 0.1563], ["C", "2i", 0.0161, 0.1817, 0.2664], ["C", "2i", 0.0494, 0.6668, 0.72], ["C", "2i", 0.3122, 0.3701, 0.1011], ["C", "2i", 0.3102, 0.1383, 0.2086], ["C", "2i", 0.3493, 0.3495, 0.5907], ["C", "2i", 0.3794, 0.2191, 0.0873], ["C", "2i", 0.3734, 0.8963, 0.288], ["C", "2i", 0.3653, 0.211, 0.5438], ["C", "2i", 0.3868, 0.7562, 0.2438], ["C", "2i", 0.3867, 0.1009, 0.647], ["C", "2i", 0.4066, 0.6471, 0.348], ["H", "2i", 0.0291, 0.8725, 0.644], ["H", "2i", 0.032, 0.4809, 0.8338], ["H", "2i", 0.0688, 0.3618, 0.3446], ["H", "2i", 0.1128, 0.8472, 0.793], ["H", "2i", 0.1102, 0.6131, 0.907], ["H", "2i", 0.1219, 0.9719, 0.1007], ["H", "2i", 0.164, 0.3717, 0.6579], ["H", "2i", 0.1855, 0.9194, 0.3538], ["H", "2i", 0.2622, 0.6392, 0.6795], ["H", "2i", 0.1902, 0.2063, 0.5005], ["H", "2i", 0.2026, 0.1147, 0.7162], ["H", "2i", 0.2121, 0.7537, 0.1994], ["H", "2i", 0.2228, 0.6622, 0.4173], ["H", "2i", 0.2612, 0.1918, 0.0225], ["H", "2i", 0.3593, 0.4233, 0.0115], ["H", "2i", 0.3367, 0.4272, 0.5156], ["H", "2i", 0.4007, 0.0026, 0.611], ["H", "2i", 0.4164, 0.5487, 0.3124], ["H", "2i", 0.44, 0.1585, 0.2722], ["H", "2i", 0.4394, 0.4, 0.1607], ["H", "2i", 0.4337, 0.2631, 0.8274], ["H", "2i", 0.4068, 0.8105, 0.9507], ["H", "2i", 0.4566, 0.8068, 0.5283], ["H", "2i", 0.4538, 0.0217, 0.8735], ["O", "2i", 0.0282, 0.0427, 0.9439], ["N", "2i", 0.3617, 0.9951, 0.1819]], "relaxed_in": "r²SCAN+rVV10", "starting_structure": "a measured one from the Crystallography Open Database"}, "ground_state": {"method": "r²SCAN+rVV10", "program": "our DFT code", "energy_above_hull_meV_per_atom": 99, "magnetic_order": "none"}, "notes_on_the_results": {"notes": ["The remaining notes are on the crystal's structure and ground state.", "Its volume ends 6% smaller than in the measured structure from which it began. The calculation leaves out thermal and zero-point expansion."]}, "run_times": {"this_property": ["Our DFT code, r²SCAN+rVV10 single point with density of states (76 atoms, 45 k-points, 330-point k-mesh for the density of states): 94 s on 16 vCPUs (AMD EPYC)."]}}